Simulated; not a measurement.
{"formula": "Cd2TeS", "space_group": "P3m1", "property": "band gap", "method": {"name": "HSE06, without phonons or spin–orbit coupling, but for the values that name the coupling", "program": "dft"}, "notes": ["The change that spin–orbit coupling makes to the gap is from HSE06 made self-consistent with it.", "In our tests on 16 gaps under 4 eV, HSE06 with the coupling was 0.2 eV narrower than measured on average, and it can be 1 eV narrower in an ionic crystal.", "The remaining notes are on the crystal's structure and ground state.", "The ground state's two gaps alone don't show whether spin–orbit coupling has inverted the bands."], "caution": "The crystal's structure or ground state is in some doubt; see the notes after the results.", "values": {"band_gap_eV": 0.89, "gap_type": "direct", "valence_top_at": "Γ", "conduction_bottom_at": "Γ", "least_direct_gap_eV": 0.89, "band_gap_with_spin_orbit_eV": 0.6, "least_direct_gap_with_spin_orbit_eV": 0.6}, "structure": {"cell": {"a": 4.366, "c": 7.169}, "sites": [["Cd", "1a", 0, 0, 0], ["Cd", "1b", "1/3", "2/3", 0.447], ["Te", "1a", 0, 0, 0.6059], ["S", "1b", "1/3", "2/3", 0.0943]], "relaxed_in": "r²SCAN+rVV10", "starting_structure": "a calculated one from the Materials Project"}, "ground_state": {"method": "r²SCAN+rVV10", "program": "dft", "energy_above_hull_meV_per_atom": 52, "band_gap_eV": 0.45, "band_gap_with_spin_orbit_eV": 0.19, "magnetic_order": "none"}, "notes_on_the_results": {"notes": ["The remaining notes are on the crystal's structure and ground state.", "Another structure of this formula, one from Alexandria in space group I-42d, lies 33 meV per atom below the crystal."], "on_the_method": {"known_error": "In our tests on 27 semiconductors to which it gave under 1 eV, HSE06 missed the measured gap by 0.2 eV on average."}}, "run_times": {"this_property": ["HSE06 single point (4 atoms, 144 k-points): 12 s on 16 vCPUs (AMD EPYC).", "HSE06+SOC single point (4 atoms, 144 k-points): 90 s on 16 vCPUs (AMD EPYC).", "HSE06+SOC single point with band energies (4 atoms, 144 k-points, bands at 4 k-points): 3.4 min on 16 vCPUs (AMD EPYC).", "Together these used 81 vCPU-minutes."]}}